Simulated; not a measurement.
{"formula": "Ba2InAlTe5", "space_group": "Cmc2_1", "property": "electric field gradients and quadrupole couplings", "method": {"name": "r²SCAN+rVV10", "program": "dft", "known_error": "In our tests on 74 crystals, 83 quadrupole couplings of various elements lay typically 10% from the measured ones, and within 25% four times in five, though small ones can be far off."}, "notes": ["The gradients are for atoms at rest. Vzz is the tensor's principal value of largest size. A coupling is the size of eQVzz/h, for the isotope's tabulated quadrupole moment Q (Stone, IAEA, INDC(NDS)-0833, 2021). A site's number counts its element's sites in the structure's order.", "Spin–orbit coupling is left out, which can move the gradients at and beside In and Te. In our tests it moved some heavy elements' by next to nothing, and Bi's in Bi₂Se₃ by over half.", "The remaining notes are on the crystal's structure and ground state.", "Without spin–orbit coupling, a narrow gap in r²SCAN+rVV10 of a compound of Sb, Te, Hg or Tl can be too wide as well as too narrow.", "With spin–orbit coupling a gap in r²SCAN+rVV10 is usually too narrow, so it needn't be nearer the real one than the gap without."], "caution": "Some of these results are doubtful; see the notes after them.", "values": {"sites": {"Ba1": {"Vzz_1e21_V_per_m2": -6.01, "asymmetry": 0.47, "isotope": "137Ba", "quadrupole_coupling_size_MHz": 34.3, "highest_NQR_line_MHz": 17.8}, "Ba2": {"Vzz_1e21_V_per_m2": 3.32, "asymmetry": 0.64, "isotope": "137Ba", "quadrupole_coupling_size_MHz": 18.9, "highest_NQR_line_MHz": 10.1}, "In": {"Vzz_1e21_V_per_m2": 3.39, "asymmetry": 0.57, "isotope": "115In", "quadrupole_coupling_size_MHz": 63.4, "highest_NQR_line_MHz": 10.3}, "Al": {"Vzz_1e21_V_per_m2": 0.72, "asymmetry": 0.97, "isotope": "27Al", "quadrupole_coupling_size_MHz": 2.54, "highest_NQR_line_MHz": 0.674}, "Te1": {"Vzz_1e21_V_per_m2": 27.6, "asymmetry": 0.97}, "Te2": {"Vzz_1e21_V_per_m2": -28.1, "asymmetry": 0.67}, "Te3": {"Vzz_1e21_V_per_m2": -10.9, "asymmetry": 0.67}, "Te4": {"Vzz_1e21_V_per_m2": 36.7, "asymmetry": 0.31}, "Te5": {"Vzz_1e21_V_per_m2": 24.1, "asymmetry": 0.28}}}, "structure": {"cell": {"a": 4.383, "b": 21.186, "c": 13.645}, "sites": [["Ba", "4a", 0, 0.1143, 0], ["Ba", "4a", 0, 0.1195, 0.3861], ["In", "4a", 0, 0.2279, 0.6598], ["Al", "4a", 0, 0.4344, 0.2364], ["Te", "4a", 0, 0.043, 0.6301], ["Te", "4a", 0, 0.2813, 0.0152], ["Te", "4a", 0, 0.3153, 0.301], ["Te", "4a", 0, 0.3581, 0.692], ["Te", "4a", 0, 0.4946, 0.4012]], "relaxed_in": "r²SCAN+rVV10", "starting_structure": "a calculated one from the Alexandria database"}, "ground_state": {"method": "r²SCAN+rVV10", "program": "dft", "energy_above_hull_meV_per_atom": 40, "magnetic_order": "none"}, "notes_on_the_results": {"notes": ["By Löwdin's projections, Al's p orbital along the axis of Vzz holds 0.59 electrons, and the two across it 0.62 each on average. These counts move charge from anions to cations, so they compare only between sites with like neighbours, and to about 0.03 electron. In our tests an imbalance of under 0.2 electron followed the gradient poorly.", "Where the asymmetry is near 1, Vzz's sign and axis say little."]}, "run_times": {"this_property": ["r²SCAN+rVV10 single point with electric field gradients (18 atoms, 81 k-points): 25 s on 16 vCPUs (AMD EPYC).", "r²SCAN+rVV10 single point (18 atoms, 81 k-points): 31 s on 16 vCPUs (AMD EPYC).", "Together these used 15 vCPU-minutes."]}}